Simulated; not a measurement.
{"formula": "Sc3GaO6", "space_group": "R-3", "property": "band gap", "method": {"name": "HSE06, without phonons or spin–orbit coupling, but for the values that name the coupling", "program": "dft"}, "notes": ["HSE06's band edges were sought on its k-mesh, at points where the ground state's bands lie at or near their edges, and where its own levels pointed to a narrower gap. So a place that symmetry doesn't fix is usually taken from those bands, and is only rough.", "Coordinates of k are in the reciprocal axes of the conventional cell."], "caution": "The crystal's structure or ground state is in some doubt; see the notes after the results.", "structure": {"cell": {"a": 8.772, "c": 10.228}, "sites": [["Sc", "18f", 0.0421, 0.2674, 0.2057], ["Ga", "3a", 0, 0, 0], ["Ga", "3b", 0, 0, 0.5], ["O", "18f", 0.0253, 0.2076, 0.4006], ["O", "18f", 0.0272, 0.1867, 0.8791]], "relaxed_in": "r²SCAN", "starting_structure": "a calculated one from the Alexandria database"}, "values": {"band_gap_eV": 6.26, "gap_type": "indirect", "valence_top_at": "zone-boundary point k = (0.5, 0.5, 0)", "conduction_bottom_at": "near k = (0, 0, 0.4)", "least_direct_gap_eV": 6.37, "least_direct_gap_at": "zone-boundary point k = (0.5, 0.5, 0)", "band_gap_with_spin_orbit_eV": 6.26}, "ground_state": {"method": "r²SCAN", "program": "dft", "energy_above_hull_meV_per_atom": 11, "band_gap_eV": 4.96, "magnetic_order": "none"}, "notes_on_the_results": {"notes": ["Spin–orbit coupling doesn't change the gap in r²SCAN on this structure, and so is taken not to change HSE06's.", "The remaining notes are on the crystal's structure and ground state.", "Learned potentials relaxed some other structures of this formula and put them higher, and DFT didn't calculate them, so one may still be lower."], "on_the_method": {"known_error": "In our tests on 19 crystals other than halides to which it gave over 6 eV, HSE06 missed the measured gap, mostly an edge of absorption, by 0.65 eV on average, and was usually too narrow."}}, "run_times": {"this_property": ["HSE06 single point with band energies (20 atoms, 3×3×3 k-mesh, bands at 4 k-points): 64 s on 16 vCPUs (Intel Xeon).", "r²SCAN+SOC single point with band energies (20 atoms, 54 k-points, with a search for the band edges): 3.5 min on 16 vCPUs (AMD EPYC).", "Together these used 74 vCPU-minutes.", "Of these, the runs added for a study of the band edges with spin–orbit coupling used 57 vCPU-minutes."]}}